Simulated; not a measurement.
{"formula": "LaIr", "space_group": "P6_3/mmc", "property": "electric field gradients and quadrupole couplings", "method": {"name": "r²SCAN", "program": "dft", "known_error": "These runs use's own PAW data, which differ from the ground state's."}, "notes": ["The gradients are for atoms at rest. Vzz is the tensor's principal value of largest size. A coupling is the size of eQVzz/h, for the isotope's tabulated quadrupole moment Q (Stone, IAEA, INDC(NDS)-0833, 2021).", "Spin–orbit coupling is left out, which can move the gradients at and beside Ir. In our tests it moved some heavy elements' by next to nothing, and Bi's in Bi₂Se₃ by over half."], "caution": "Some of these results are doubtful; see the notes after them.", "structure": {"cell": {"a": 4.475, "c": 5.786}, "sites": [["La", "2c", "1/3", "2/3", 0.25], ["Ir", "2a", 0, 0, 0]], "relaxed_in": "r²SCAN", "starting_structure": "a calculated one from the Alexandria database"}, "values": {"sites": {"La": {"Vzz_1e21_V_per_m2": 9.15, "asymmetry": 0.0, "isotope": "139La", "quadrupole_coupling_size_MHz": 45.6, "highest_NQR_line_MHz": 9.76}, "Ir": {"Vzz_1e21_V_per_m2": -44.4, "asymmetry": 0.0, "Vzz_axis": "along c (towards a neighbouring Ir)", "isotope": "191Ir", "quadrupole_coupling_size_MHz": 876, "highest_NQR_line_MHz": 438}}}, "ground_state": {"method": "r²SCAN", "program": "dft", "energy_above_hull_meV_per_atom": 0, "magnetic_order": "none"}, "notes_on_the_results": {"notes": ["By Löwdin's projections in the DFT code, Ir's d orbitals hold 8.17 electrons, and dxy + dx²−y² − (dxz + dyz)/2 − dz² is +0.10, with z along the axis of Vzz. These counts move charge from anions to cations, so they compare only between sites with like neighbours, and to about 0.03 electron. A positive imbalance makes Vzz more positive, but uneven p orbitals, which aren't counted, often outweigh it.", "The gradient at Ir is less sure than the known error says.", "At La, a coarser mesh of k-points may change the gradient by up to a quarter, or by 0.04 × 10²¹ V/m² where it is small."]}, "run_times": {"this_property": ["r²SCAN single point with electric field gradients (4 atoms, 12,500 k-points): 2.2 min on 4 vCPUs (Intel Xeon).", "r²SCAN single point with electric field gradients on a coarser k-mesh as a check (4 atoms, 4,536 k-points): 60 s on 4 vCPUs (Intel Xeon).", "r²SCAN single point (4 atoms, 2,700 k-points): 20 s on 4 vCPUs (Intel Xeon).", "Together these used 14 vCPU-minutes."]}}